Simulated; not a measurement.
{"material": "amorphous Si₅₀Al₂₅Ba₂₅ oxide", "family": "silicate glasses and oxynitrides", "design": {"base": "Si", "second": "Ba", "second_percent": 25, "third": "Al", "third_percent": 25, "fourth": null, "fourth_percent": 0, "nitrogen": 0}, "nominal_atomic_percent": {"Al": 9.52, "Ba": 9.52, "O": 61.9, "Si": 19.05}, "method": "One cell of this glass, which learned potentials quenched from the melt and DFT then relaxed. One cell's values scatter about the glass's. Springs kept the hot anions from pairing. So fast a quench leaves more disorder than a real glass has, and the composition may really crystallise or unmix. VASP then calculated the cells in r²SCAN+rVV10 at one k-point, without spin. A cell counts as relaxed if no force is over 0.15 eV/Å. A learned potential proposes how the ions follow a strain or a field, and directions in which it slides are pinned. That can leave one cell's modulus a fifth too high. The moduli are Voigt's averages, an upper bound. Neighbours are counted within 1.32 times the cation's usual distance to its three nearest anions, and their means are over the cations. The mean bond length averages each kind of bond's median. The formation energy is from the elements' crystals and molecules, whose runs had their own cutoff and k-meshes, with no correction. The electrons' responses are plain r²SCAN's. The spectrum is of independent electrons on a finer mesh, with the empty bands raised by HSE06's shift. Tauc's line is fitted where α is 30,000 to 200,000 per cm, and no gap is given where it ends well below the cells' lowest transitions. The index is at 633 nm, from ε∞ in a finite field, with that spectrum's dispersion.", "check_against_measurements": {"summary": "Against measurements on dense films and bulk glasses of oxides and oxynitrides, this method's mean error, and its root-mean-square error in a change, were: density 1% low and 5% (45 cases); Young's modulus 18% low and 21% (29 cases); index 1% high and 3% (34 cases); dielectric constant κ 3% low and 37% (76 cases); Tauc gap 13% low and 23% (31 cases, and 1 with no value). Over amorphous materials of all sorts, they were 1% high and 2% for 50 bond lengths, and 1% high and 13% for 53 coordination numbers. No formation energy or thermal conductivity was compared.", "properties": {"density": {"bar": "met", "least_change_taken_as_resolved": "12%"}, "Young's modulus": {"bar": "missed, with an error in a change of 21% (23% among films), against a bar of 11% and 64% for predicting no change", "least_change_taken_as_resolved": "26%"}, "refractive index": {"bar": "missed, with an error in a change of 4.1% among films, against a bar of 3.5% and 19% for predicting no change", "least_change_taken_as_resolved": "7%"}, "dielectric constant κ": {"bar": "missed, with an error in a change of 37% (45% among films), against a bar of 15% and 90% for predicting no change", "least_change_taken_as_resolved": "45%"}, "Tauc gap": {"bar": "missed, with an error in a change of 23%, against a bar of 9% and 39% for predicting no change", "least_change_taken_as_resolved": "26%"}, "mean bond length": {"bar": "missed, with an error in a change of 2.7% among films, against a bar of 2% and 22% for predicting no change", "least_change_taken_as_resolved": "4%"}, "mean coordination number": {"bar": "missed, with an error in a change of 13% (15% among films), against a bar of 10% and 69% for predicting no change", "least_change_taken_as_resolved": "17%"}}}, "atoms_in_the_cell": {"Al": 10, "Ba": 9, "O": 62, "Si": 19}, "density_g_per_cm3": 3.431, "youngs_modulus_gpa": 51.062, "mean_coordination": 4.974, "mean_bond_length_angstrom": 2.119, "formation_energy_ev_per_atom": -3.159, "bulk_modulus_gpa": 36.633, "shear_modulus_gpa": 20.14, "failures": [], "structure_from_the_learned_potential": {"cubic_cell_side_angstrom": 11.459, "positions_angstrom": {"Al": [[6.571, 4.654, 6.65], [3.928, 3.747, 5.684], [10.109, 10.531, 8.508], [5.097, 1.159, 7.036], [0.978, 4.743, 5.127], [9.212, 0.463, 11.247], [9.733, 4.778, 2.641], [8.971, 9.12, 11.248], [6.285, 7.782, 6.229], [8.324, 5.067, 0.439]], "Ba": [[4.45, 6.207, 9.115], [0.89, 7.75, 6.972], [5.106, 10.812, 4.055], [3.385, 4.596, 2.165], [2.832, 8.793, 0.665], [1.614, 0.534, 6.326], [6.298, 2.612, 10.79], [9.463, 1.782, 5.96], [1.447, 1.734, 9.589]], "O": [[9.327, 5.12, 4.302], [4.858, 4.767, 6.794], [6.987, 2.45, 3.117], [4.985, 3.551, 4.252], [10.921, 0.906, 0.206], [4.806, 8.063, 7.091], [3.739, 2.185, 6.475], [9.594, 6.021, 1.277], [8.242, 1.553, 0.864], [2.64, 4.485, 4.813], [7.55, 8.424, 7.208], [8.936, 6.669, 8.703], [3.665, 10.997, 2.102], [0.679, 6.365, 4.476], [8.484, 3.879, 1.735], [8.354, 1.29, 9.866], [10.362, 8.107, 11.308], [2.563, 7.171, 2.672], [0.321, 3.1, 4.727], [5.977, 1.302, 5.32], [8.694, 11.326, 7.694], [4.904, 10.808, 6.71], [4.113, 9.706, 8.981], [4.249, 0.928, 8.802], [8.257, 7.366, 3.787], [0.842, 1.794, 2.361], [0.547, 5.073, 6.799], [7.13, 4.781, 8.305], [6.136, 7.412, 2.136], [1.904, 6.727, 9.245], [9.555, 7.048, 6.151], [6.696, 5.667, 0.271], [0.122, 2.544, 7.535], [8.911, 10.454, 1.012], [9.8, 2.48, 3.209], [9.698, 4.286, 7.868], [4.392, 11.138, 11.123], [10.116, 8.868, 7.897], [0.48, 10.648, 2.072], [7.292, 9.645, 2.885], [11.422, 4.295, 2.461], [6.65, 1.598, 7.882], [7.303, 3.479, 5.59], [0.9, 8.921, 4.027], [2.02, 0.521, 0.399], [5.958, 8.34, 4.61], [2.75, 4.709, 10.765], [9.87, 9.677, 3.347], [11.399, 11.381, 4.626], [0.053, 7.483, 2.112], [8.759, 4.533, 10.334], [2.628, 9.541, 6.705], [4.226, 2.036, 0.916], [4.876, 7.531, 11.305], [0.174, 11.287, 8.337], [9.404, 10.41, 10.135], [6.45, 10.999, 9.434], [0.495, 4.407, 9.364], [7.524, 8.184, 11.433], [7.146, 6.166, 5.801], [0.533, 6.03, 11.444], [8.464, 0.495, 3.166]], "Si": [[11.4, 2.847, 3.188], [8.984, 7.802, 7.525], [6.308, 2.687, 4.559], [3.653, 0.554, 0.877], [10.89, 6.919, 0.747], [0.627, 0.589, 1.271], [8.675, 10.474, 2.619], [11.339, 4.077, 7.873], [6.917, 8.127, 3.334], [7.57, 0.518, 8.667], [4.085, 9.531, 7.325], [6.307, 7.261, 0.49], [8.631, 6.363, 5.003], [1.131, 7.414, 3.339], [8.637, 5.068, 8.83], [11.407, 10.191, 3.583], [1.466, 5.495, 10.191], [4.814, 11.07, 9.554], [8.387, 2.073, 2.38]]}}, "structure_relaxed_by_dft": {"cubic_cell_side_angstrom": 11.362, "positions_angstrom": {"Al": [[6.518, 4.559, 6.56], [3.865, 3.715, 5.615], [10.116, 10.441, 8.466], [5.102, 1.136, 6.986], [0.921, 4.732, 5.05], [9.14, 0.46, 11.145], [9.684, 4.617, 2.613], [8.885, 9.034, 11.154], [6.244, 7.656, 6.218], [8.245, 5.042, 0.426]], "Ba": [[4.443, 5.989, 9.042], [0.944, 7.732, 6.889], [4.648, 10.437, 4.218], [3.277, 4.562, 2.142], [2.69, 8.734, 0.397], [1.581, 0.594, 6.328], [6.241, 2.606, 10.651], [9.34, 1.727, 5.857], [1.591, 1.937, 9.585]], "O": [[9.306, 5.048, 4.266], [4.812, 4.779, 6.656], [6.876, 2.379, 3.034], [4.856, 3.437, 4.161], [10.817, 0.937, 0.224], [4.817, 7.949, 7.17], [3.732, 2.195, 6.501], [9.558, 5.91, 1.285], [8.112, 1.494, 0.822], [2.578, 4.448, 4.754], [7.53, 8.414, 7.076], [8.81, 6.612, 8.585], [3.593, 11.018, 2.161], [0.713, 6.369, 4.426], [8.357, 3.827, 1.687], [8.355, 1.313, 9.744], [10.254, 7.986, 11.172], [2.573, 7.26, 2.604], [0.311, 3.039, 4.726], [5.822, 1.152, 5.204], [8.71, 11.202, 7.617], [5.018, 10.682, 6.835], [4.034, 9.656, 9.011], [4.293, 0.983, 8.807], [8.172, 7.28, 3.72], [0.913, 1.751, 2.334], [0.502, 5.066, 6.718], [7.006, 4.683, 8.248], [6.056, 7.373, 2.088], [1.929, 6.746, 9.219], [9.544, 7.031, 6.058], [6.607, 5.613, 0.232], [0.144, 2.539, 7.528], [8.808, 10.331, 1.036], [9.74, 2.559, 3.092], [9.538, 4.234, 7.712], [4.466, 11.066, 11.12], [10.1, 8.783, 7.856], [0.43, 10.536, 2.054], [7.156, 9.611, 2.963], [0.076, 4.265, 2.469], [6.672, 1.578, 7.756], [7.16, 3.348, 5.497], [0.907, 8.92, 4.064], [2.007, 0.438, 0.338], [5.841, 8.133, 4.597], [2.656, 4.533, 10.539], [9.746, 9.587, 3.401], [11.269, 0.012, 4.586], [0.027, 7.517, 2.12], [8.708, 4.503, 10.234], [2.745, 9.5, 6.562], [4.077, 2.122, 0.828], [4.771, 7.451, 11.159], [0.299, 11.155, 8.336], [9.355, 10.324, 10.064], [6.464, 10.898, 9.374], [0.333, 4.52, 9.284], [7.427, 8.115, 11.286], [7.162, 6.073, 5.794], [0.643, 6.021, 0.079], [8.496, 0.537, 3.15]], "Si": [[0.01, 2.792, 3.168], [8.944, 7.763, 7.43], [6.163, 2.546, 4.46], [3.624, 0.597, 0.887], [10.816, 6.866, 0.776], [0.634, 0.555, 1.24], [8.561, 10.388, 2.644], [11.182, 4.074, 7.788], [6.819, 8.055, 3.317], [7.575, 0.502, 8.572], [4.118, 9.431, 7.367], [6.204, 7.206, 0.449], [8.61, 6.306, 4.942], [1.15, 7.443, 3.308], [8.523, 5.014, 8.73], [11.275, 10.142, 3.587], [1.424, 5.484, 10.091], [4.832, 11.0, 9.535], [8.293, 2.063, 2.315]]}}, "run_times": ["melt and quench on the learned potential PET-MAD-S 1.6 (with VASP's single points, to correct its pressure), 6 runs (97 to 102 atoms): 4,496 to 7,719 s each on 4 vCPUs (AMD EPYC, Intel Xeon).", "r²SCAN+rVV10 relaxation in VASP, 6 runs (97 to 102 atoms): 441 to 1,443 s each on 16 vCPUs (AMD EPYC, Intel Xeon).", "r²SCAN response to a field in VASP, 4 runs (97 to 102 atoms): 1,110 to 2,226 s each on 16 vCPUs (AMD EPYC, Intel Xeon).", "r²SCAN+rVV10 force constants in VASP, 4 runs (97 to 102 atoms): 794 to 962 s each on 16 vCPUs (AMD EPYC, Intel Xeon).", "r²SCAN+rVV10 elastic constants in VASP, 6 runs (97 to 102 atoms): 718 to 1,782 s each on 16 vCPUs (AMD EPYC, Intel Xeon).", "HSE06 levels in VASP, 4 runs (97 to 102 atoms): 225 to 947 s each on 16 vCPUs (AMD EPYC, Intel Xeon).", "r²SCAN optical spectrum in VASP, 4 runs (97 to 102 atoms): 582 to 999 s each on 16 vCPUs (AMD EPYC).", "r²SCAN response to a field in VASP (again, by damped steps, as the Born charges had missed their sum rule) (97 atoms): 2,444 s on 16 vCPUs (AMD EPYC)."]}